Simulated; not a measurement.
{"material": "amorphous SiO₂/largely crystalline HfO₂ with an oxide layer of 75% In and 25% V", "family": "dipole layers between amorphous silica and largely crystalline hafnia", "design": {"dopant": "In", "codopant": "V", "share": 25}, "added_cations_1e14_per_cm2": {"In": 5.44, "V": 1.81}, "method": "Learned potentials made this structure. NEP89 quenched the two films, and PET-MAD relaxed them, and then, with every mass set to 25 u, melted the middle of the stack at 5000 K, held it at 3200 K for 4.5 ps, cooled it to 1400 K in 9 ps and then to 100 K, and relaxed it. r²SCAN at 500 eV (PAW, Γ point, dipole correction) then relaxed it for up to 12 steps, towards 0.12 eV/Å. Atoms tagged 0 stayed where the potentials put them, and those tagged 2 moved as one body. The undoped stacks' and crystalline oxides' values were calculated beforehand in the DFT code, with the same PAW files. A threshold shift is the vacuum step of a blank, which is the same stack with a layer of HfO₂, less this stack's.", "check_against_measurements": "This method missed its check: for six elements, differences between mean shifts were 0.32 V off, where 0.25 was allowed and predicting no change gives 0.44. That supports a large change's direction, and not its size. The other quantities are unchecked. No measured shift was compared for In. No measured shift was compared for V.", "limits": "There is no silicon channel, gate metal or fixed charge, and the layer was put at the interface by hand. The potentials have no explicit long-range electrostatics. PET-MAD's energies favour large dipoles more than r²SCAN's do, so it probably exaggerates differences between layers. The slab's free faces can set its gap. The melt's height is fixed by an assumed volume for each oxide, which the added thickness mostly repeats.", "note": "This is one small glass. Its step scatters from glass to glass by 0.6 to 1.2 V, depending on the layer, so only the mean of many is a prediction. A state's shares are as the DFT code divides it among the atoms, and another division would give other shares.", "zero_of_the_shifts": "The blank only adds HfO₂ to HfO₂, which should shift nothing, yet its vacuum step lies 0.26 ± 0.05 V from that of the stack with no layer, for an unknown cause. So the zero of these shifts is unsure by about that much, and those from the blank were mostly more negative than the measured ones. This layer's mean shift is negative from the blank and positive from the stack with no layer, so the calculation doesn't show which way it moves a threshold.", "threshold_shift_of_all_cells_V": {"mean": -0.093, "standard_error": 0.066, "cells": 123, "mean_from_the_stack_with_no_layer": 0.174}, "left_out_of_the_mean_because": "the gap was under 0.2 eV", "r2SCAN": {"vacuum_step_hafnia_less_silica_eV": -2.273, "slab_gap_eV": 0.01, "highest_filled_state_shares": {"O": 0.91, "Si": 0.03, "Hf": 0.0, "V": 0.0, "In": 0.05}, "lowest_empty_state_shares": {"O": 0.51, "Si": 0.01, "Hf": 0.02, "V": 0.02, "In": 0.44}, "threshold_shift_V": 1.103, "largest_force_left_eV_per_angstrom": 0.113, "dopants": {"In": {"effective_coordination_number": 4.32, "oxygen_bond_angstrom": 2.11, "share_of_its_oxygens_on_Si": 0.37, "share_of_its_oxygens_on_Hf": 0.37}, "V": {"effective_coordination_number": 4.04, "oxygen_bond_angstrom": 1.74, "share_of_its_oxygens_on_Si": 0.0, "share_of_its_oxygens_on_Hf": 0.56}}, "Si_O_Si_bridges": 42, "oxygens_on_one_Si": 12, "O_O_bonds": 0}, "structure_from_the_learned_potentials": {"cell_angstrom": [10.5, 10.5, 29.0], "elements": "O O O O O Si Si O O O O O O O Si O O Si O O O Si Si Si Si O O Si O O O Si O Si O O O O O O O Si O O O Si O Si O O Si Si O O Si O Si O O Si Si O O O Si O Si O O Si O Si Hf Hf Hf Hf Hf O O O O Hf O O Hf O Hf Hf Hf O O O O Hf O Hf O O O O O O O O O O O O O O O Hf Hf O Hf O Hf O O O Hf O Hf O O O O Hf O Hf O Hf Hf Hf O O O O O O O O O Hf V In O In In O O O O O In O O O O In In O O O O V", "tags": "1110111100111110000111101000101100000110110110000100000100101100011000012121212121222121221112221112222122112112122122121111221111112122122122111111111111111111111111", "positions_angstrom": [[4.119, 9.017, 12.656], [2.542, 7.964, 10.624], [2.38, 4.653, 9.908], [6.349, 4.383, 5.706], [6.883, 9.159, 8.961], [3.431, 7.701, 11.959], [2.81, 3.304, 10.731], [1.03, 2.569, 19.164], [3.03, 7.819, 6.059], [0.044, 4.913, 8.437], [0.066, 0.406, 9.696], [5.786, 7.84, 14.463], [7.87, 0.58, 10.648], [7.16, 6.12, 12.203], [4.979, 9.21, 14.023], [4.617, 9.996, 6.227], [5.6, 1.878, 5.713], [1.66, 4.864, 8.493], [2.139, 3.711, 7.461], [5.552, 2.586, 13.295], [4.758, 6.863, 11.484], [6.025, 1.5, 14.423], [2.506, 9.01, 9.382], [7.954, 4.515, 5.971], [6.339, 7.03, 11.134], [3.749, 8.804, 8.408], [10.024, 2.492, 7.392], [2.183, 3.877, 5.84], [4.068, 2.521, 10.038], [4.959, 3.397, 7.786], [3.955, 9.489, 15.224], [7.926, 2.264, 10.626], [3.728, 3.622, 5.41], [8.817, 10.15, 6.107], [9.662, 0.844, 5.375], [1.021, 2.878, 5.245], [1.15, 9.013, 8.405], [7.401, 2.001, 15.065], [6.533, 6.69, 9.542], [2.187, 6.271, 7.898], [8.055, 2.862, 12.107], [4.621, 0.856, 16.901], [5.723, 0.973, 8.185], [9.218, 8.804, 9.972], [2.594, 10.438, 10.135], [6.803, 7.678, 8.258], [1.872, 5.429, 5.431], [10.202, 9.527, 8.889], [5.679, 7.827, 7.088], [5.994, 10.476, 13.848], [5.149, 3.364, 6.158], [10.038, 2.383, 5.764], [9.385, 9.998, 7.608], [8.171, 4.303, 7.586], [5.798, 0.552, 6.603], [1.054, 4.887, 14.625], [9.48, 3.697, 8.334], [8.848, 3.365, 5.224], [1.534, 2.318, 10.578], [4.233, 8.568, 6.893], [7.752, 9.5, 10.289], [9.101, 2.976, 9.728], [7.244, 10.468, 6.223], [8.555, 5.945, 5.454], [9.135, 7.288, 6.173], [3.059, 0.35, 17.321], [5.293, 2.36, 8.98], [8.223, 7.359, 7.532], [0.26, 7.228, 6.351], [1.817, 6.752, 6.386], [8.934, 8.699, 5.372], [1.541, 1.071, 9.553], [1.07, 1.314, 23.339], [4.964, 4.751, 19.636], [3.665, 3.064, 22.254], [0.071, 8.363, 19.605], [8.913, 6.564, 22.231], [3.733, 2.987, 20.174], [2.548, 4.813, 21.959], [7.487, 0.875, 19.078], [7.793, 4.815, 21.947], [2.622, 1.276, 19.24], [5.036, 3.068, 23.728], [7.478, 10.059, 23.764], [6.33, 1.313, 23.351], [8.109, 9.07, 15.652], [3.666, 6.566, 22.252], [1.06, 6.937, 14.494], [8.911, 10.064, 22.23], [2.222, 3.062, 23.776], [9.146, 6.719, 20.201], [4.196, 7.879, 17.706], [9.402, 0.75, 17.447], [6.33, 4.814, 23.348], [10.28, 3.064, 23.706], [1.074, 4.812, 23.341], [1.034, 6.278, 19.643], [5.884, 10.388, 17.013], [9.986, 6.46, 16.029], [5.075, 1.32, 21.769], [5.075, 8.314, 21.768], [7.479, 6.564, 23.762], [2.221, 6.565, 23.768], [4.058, 10.165, 20.029], [7.794, 8.314, 21.944], [10.322, 1.318, 21.75], [5.342, 5.047, 14.503], [9.198, 3.052, 20.122], [10.323, 8.318, 21.751], [1.118, 10.49, 19.499], [2.567, 6.846, 16.058], [6.332, 8.312, 23.346], [7.842, 6.84, 18.703], [7.478, 3.065, 23.764], [1.074, 8.315, 23.339], [6.442, 3.48, 19.681], [3.663, 10.067, 22.251], [5.034, 10.067, 23.723], [9.477, 3.781, 16.119], [2.22, 10.065, 23.772], [2.621, 8.928, 16.556], [1.102, 8.864, 15.306], [5.895, 1.654, 19.792], [6.745, 8.659, 18.819], [10.281, 6.565, 23.706], [5.034, 6.566, 23.728], [4.241, 5.218, 17.828], [4.954, 8.249, 19.559], [9.19, 8.333, 18.135], [2.495, 6.364, 18.209], [9.001, 5.159, 18.187], [10.472, 4.541, 19.419], [8.911, 3.065, 22.231], [9.836, 1.218, 19.432], [2.547, 1.317, 21.956], [10.322, 4.813, 21.753], [6.162, 6.406, 19.712], [2.549, 8.318, 21.958], [5.073, 4.819, 21.768], [9.263, 9.926, 20.193], [10.278, 10.07, 23.705], [7.794, 1.314, 21.953], [8.099, 5.386, 14.585], [7.8, 9.883, 17.502], [1.408, 3.896, 15.996], [9.42, 1.753, 15.53], [2.084, 1.269, 8.061], [5.091, 6.318, 16.11], [9.822, 9.739, 14.581], [7.023, 8.543, 11.453], [3.072, 3.792, 15.861], [1.644, 8.259, 18.243], [0.992, 2.279, 15.801], [4.643, 1.842, 18.215], [6.983, 4.214, 13.205], [9.81, 7.822, 13.646], [3.678, 6.588, 20.057], [7.15, 6.215, 16.845], [2.435, 7.042, 13.064], [3.899, 3.698, 13.978], [7.783, 7.423, 13.989], [4.75, 1.661, 15.496], [2.989, 3.745, 12.242], [6.565, 2.748, 9.89], [1.269, 4.726, 17.638], [8.797, 5.332, 16.229]]}, "structure_after_r2SCAN": {"cell_angstrom": [10.5, 10.5, 29.0], "elements": "O O O O O Si Si O O O O O O O Si O O Si O O O Si Si Si Si O O Si O O O Si O Si O O O O O O O Si O O O Si O Si O O Si Si O O Si O Si O O Si Si O O O Si O Si O O Si O Si Hf Hf Hf Hf Hf O O O O Hf O O Hf O Hf Hf Hf O O O O Hf O Hf O O O O O O O O O O O O O O O Hf Hf O Hf O Hf O O O Hf O Hf O O O O Hf O Hf O Hf Hf Hf O O O O O O O O O Hf V In O In In O O O O O In O O O O In In O O O O V", "tags": "1110111100111110000111101000101100000110110110000100000100101100011000012121212121222121221112221112222122112112122122121111221111112122122122111111111111111111111111", "positions_angstrom": [[4.134, 8.824, 12.48], [2.518, 7.852, 10.521], [2.367, 4.631, 9.91], [6.349, 4.383, 5.706], [6.848, 9.128, 8.997], [3.462, 7.507, 11.782], [2.832, 3.289, 10.716], [1.156, 2.321, 18.815], [3.03, 7.819, 6.059], [0.044, 4.913, 8.437], [0.062, 0.386, 9.73], [5.86, 7.63, 14.237], [7.879, 0.496, 10.646], [7.187, 5.931, 12.025], [5.062, 9.001, 13.793], [4.617, 9.996, 6.227], [5.6, 1.878, 5.713], [1.66, 4.864, 8.493], [2.139, 3.711, 7.461], [5.648, 2.349, 13.028], [4.786, 6.691, 11.305], [6.12, 1.244, 14.121], [2.496, 8.977, 9.361], [7.954, 4.515, 5.971], [6.363, 6.886, 11.017], [3.749, 8.804, 8.408], [10.024, 2.492, 7.392], [2.183, 3.877, 5.84], [4.069, 2.494, 10.013], [4.959, 3.397, 7.786], [4.08, 9.349, 15.011], [7.968, 2.177, 10.596], [3.728, 3.622, 5.41], [8.817, 10.15, 6.107], [9.662, 0.844, 5.375], [1.021, 2.878, 5.245], [1.15, 9.013, 8.405], [7.464, 1.72, 14.85], [6.576, 6.595, 9.442], [2.187, 6.271, 7.898], [8.186, 2.704, 12.097], [4.706, 0.55, 16.571], [5.723, 0.973, 8.185], [9.231, 8.759, 9.957], [2.57, 10.381, 10.165], [6.803, 7.678, 8.258], [1.872, 5.429, 5.431], [10.202, 9.527, 8.889], [5.679, 7.827, 7.088], [6.1, 10.232, 13.551], [5.149, 3.364, 6.158], [10.038, 2.383, 5.764], [9.385, 9.998, 7.608], [8.171, 4.303, 7.586], [5.798, 0.552, 6.603], [1.152, 4.597, 14.368], [9.48, 3.697, 8.334], [8.848, 3.365, 5.224], [1.556, 2.286, 10.624], [4.233, 8.568, 6.893], [7.763, 9.423, 10.294], [9.11, 2.938, 9.707], [7.244, 10.468, 6.223], [8.555, 5.945, 5.454], [9.135, 7.288, 6.173], [3.134, 0.104, 17.018], [5.306, 2.354, 8.977], [8.223, 7.359, 7.532], [0.26, 7.228, 6.351], [1.817, 6.752, 6.386], [8.934, 8.699, 5.372], [1.542, 1.043, 9.599], [1.178, 1.068, 22.99], [5.048, 4.511, 19.295], [3.772, 2.819, 21.905], [0.162, 8.13, 19.269], [9.021, 6.318, 21.881], [3.861, 2.744, 19.818], [2.656, 4.567, 21.609], [7.602, 0.685, 18.688], [7.901, 4.569, 21.597], [2.744, 1.032, 18.931], [5.143, 2.823, 23.378], [7.585, 9.813, 23.415], [6.437, 1.067, 23.001], [8.258, 9.002, 15.272], [3.773, 6.32, 21.902], [1.134, 6.635, 14.22], [9.019, 9.818, 21.88], [2.33, 2.816, 23.426], [9.267, 6.465, 19.851], [4.278, 7.64, 17.365], [9.555, 0.487, 17.127], [6.438, 4.568, 22.998], [10.388, 2.818, 23.356], [1.182, 4.566, 22.992], [1.129, 6.045, 19.323], [5.997, 10.112, 16.669], [10.09, 6.295, 15.775], [5.183, 1.075, 21.419], [5.183, 8.069, 21.418], [7.586, 6.318, 23.412], [2.328, 6.319, 23.418], [4.134, 9.903, 19.7], [7.902, 8.068, 21.594], [10.43, 1.072, 21.4], [5.407, 4.754, 14.361], [9.308, 2.81, 19.772], [10.43, 8.072, 21.402], [1.235, 10.238, 19.201], [2.605, 6.621, 15.754], [6.439, 8.066, 22.996], [7.909, 6.641, 18.416], [7.586, 2.82, 23.414], [1.182, 8.069, 22.989], [6.542, 3.261, 19.304], [3.771, 9.822, 21.901], [5.142, 9.822, 23.373], [9.611, 3.615, 15.856], [2.327, 9.819, 23.422], [2.699, 8.695, 16.266], [1.245, 8.655, 14.929], [6.017, 1.441, 19.458], [6.82, 8.46, 18.553], [10.389, 6.32, 23.356], [5.142, 6.32, 23.378], [4.298, 4.972, 17.49], [5.022, 8.007, 19.245], [9.262, 8.103, 17.794], [2.554, 6.103, 17.883], [9.02, 4.942, 17.878], [10.524, 4.338, 19.101], [9.019, 2.819, 21.882], [10.0, 0.985, 19.133], [2.654, 1.071, 21.606], [10.43, 4.567, 21.404], [6.225, 6.18, 19.372], [2.657, 8.072, 21.608], [5.18, 4.573, 21.419], [9.338, 9.694, 19.822], [10.386, 9.824, 23.355], [7.901, 1.068, 21.603], [8.201, 5.212, 14.331], [7.891, 9.678, 17.271], [1.376, 3.567, 15.713], [9.402, 1.617, 15.36], [2.106, 1.265, 8.117], [5.198, 6.149, 15.855], [9.985, 9.432, 14.27], [7.066, 8.384, 11.429], [3.031, 3.352, 15.725], [1.72, 8.017, 17.916], [0.945, 1.934, 15.334], [4.777, 1.531, 17.89], [6.991, 4.06, 13.027], [9.905, 7.548, 13.334], [3.751, 6.34, 19.712], [7.259, 6.103, 16.532], [2.52, 6.764, 12.855], [3.995, 3.336, 13.913], [7.863, 7.239, 13.693], [4.842, 1.423, 15.193], [3.082, 3.732, 12.216], [6.578, 2.693, 9.926], [1.276, 4.483, 17.32], [8.894, 5.174, 15.963]]}, "run_times": ["melt and quench of 2 cells with the learned potential PET-MAD, 64 runs (166 atoms): 2,128 to 5,548 s each on 4 vCPUs (AMD EPYC, Intel Xeon).", "r²SCAN relaxation, 127 runs (166 atoms): 118 to 1,987 s each on 16 vCPUs (AMD EPYC, Intel Xeon).", "HSE06 single point, 4 runs (166 atoms): 522 to 996 s each on 16 vCPUs (AMD EPYC, Intel Xeon)."]}